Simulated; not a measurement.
{"formula": "WGe2", "space_group": "Pnma", "property": "Seebeck coefficient against doping and temperature", "of": {"carriers": "holes"}, "method": {"name": "Boltzmann equation at a constant relaxation time, on HSE06's bands with spin–orbit coupling, as our own script fitted them to its levels and r²SCAN's", "program": "The DFT code and BoltzTraP2 26.3.1", "known_error": "In our tests on five undoped semimetals at 300 K, it had the wrong sign in two, and missed the measured coefficients by 8 to 79 μV/K, while it gave another, Fe₂VAl, a false gap of about 1 eV. In later tests with the DFT code on ScAs and WSi₂, whose bands overlap by over 1 eV, it had the right signs, and missed their small coefficients by up to 7 μV/K. Our only test on a doped crystal whose bands overlap by over 0.1 eV in r²SCAN was Cu₃SbSe₄, which is really a semiconductor, and there it missed measured coefficients by up to 370 μV/K. Our checks add no k-points between the lines that a note describes, so a value can occasionally be off by several times what they show, above all where many bands cross near an edge, as in a supercell."}, "notes": ["Each mass is that of one parabolic band with as many holes and the same conductivity or Seebeck coefficient. Those are of the holes alone, and count the undoped crystal's own among them.", "The values without an axis are for grains of all orientations side by side.", "While one sign of carrier conducts, the coefficient depends on how the relaxation time changes with energy, and not on its length. The second set of values has scattering in proportion to the density of states, which in doped crystals missed measurements by more, nearly always falling short, and sometimes had the wrong sign. Among undoped semimetals it had the measured sign in CoSi, NbP, NbAs, TaAs and ScAs, but on r²SCAN's bands not in Fe₂VAl.", "Doping only moves the Fermi level in the static crystal's bands, which is crude at 10²¹ per cm³. Phonon drag and polarons are left out, and whether the crystal can be so doped or so heated isn't calculated."], "caution": "Some of these results are doubtful; see the notes after them.", "structure": {"cell": {"a": 6.377, "b": 3.466, "c": 8.539}, "sites": [["W", "4c", 0.2486, 0.25, 0.1706], ["Ge", "4c", 0.0645, 0.25, 0.8685], ["Ge", "4c", 0.1337, 0.25, 0.4598]], "relaxed_in": "r²SCAN", "starting_structure": "a calculated one from the Materials Project"}, "values": {"net_doping_per_cm3": [1e+18, 1e+19, 1e+20, 1e+21], "seebeck_coefficient_microvolt_per_K": {"300 K": [4, 5, 7, 21], "600 K": [8, 8, 13, 36], "900 K": [6, 7, 13, 44]}, "seebeck_coefficient_with_scattering_by_density_of_states_microvolt_per_K": {"300 K": [-13, -12, -9, 10], "600 K": [-24, -24, -21, 6], "900 K": [-33, -33, -30, -4]}, "seebeck_coefficient_by_axis_microvolt_per_K": {"a": {"300 K": [-33, -32, -27, 31], "600 K": [-44, -43, -35, 49], "900 K": [-48, -47, -39, 49]}, "b": {"300 K": [38, 38, 37, 23], "600 K": [62, 62, 62, 46], "900 K": [73, 74, 76, 65]}, "c": {"300 K": [-6, -7, -8, 4], "600 K": [-12, -12, -12, 0], "900 K": [-24, -24, -22, -9]}}, "conductivity_over_relaxation_time_1e18_per_ohm_m_s": {"300 K": [34, 34, 34, 49], "600 K": [35, 35, 36, 49], "900 K": [38, 38, 39, 50]}, "conductivity_over_relaxation_time_by_axis_1e18_per_ohm_m_s": {"a": {"300 K": [24, 24, 22, 28], "600 K": [28, 27, 26, 29], "900 K": [33, 32, 31, 33]}, "b": {"300 K": [38, 39, 43, 86], "600 K": [40, 41, 44, 84], "900 K": [43, 44, 47, 83]}, "c": {"300 K": [38, 38, 38, 33], "600 K": [38, 38, 38, 34], "900 K": [39, 39, 39, 35]}}, "undoped_seebeck_coefficient_microvolt_per_K": {"300 K": 4, "600 K": 8, "900 K": 6}, "undoped_seebeck_coefficient_with_scattering_by_density_of_states_microvolt_per_K": {"300 K": -13, "600 K": -24, "900 K": -33}, "undoped_seebeck_coefficient_by_axis_microvolt_per_K": {"a": {"300 K": -33, "600 K": -44, "900 K": -48}, "b": {"300 K": 38, "600 K": 62, "900 K": 73}, "c": {"300 K": -6, "600 K": -12, "900 K": -24}}, "undoped_conductivity_over_relaxation_time_1e18_per_ohm_m_s": {"300 K": 34, "600 K": 35, "900 K": 38}, "undoped_conductivity_over_relaxation_time_by_axis_1e18_per_ohm_m_s": {"a": {"300 K": 24, "600 K": 28, "900 K": 33}, "b": {"300 K": 38, "600 K": 40, "900 K": 43}, "c": {"300 K": 38, "600 K": 38, "900 K": 39}}, "undoped_carriers_of_each_sign_per_cm3": {"300 K": 2.4e+20, "600 K": 2.8e+20, "900 K": 3.3e+20}, "fermi_level_below_the_valence_band_top_eV": {"300 K": [0.24, 0.24, 0.26, 0.42], "600 K": [0.23, 0.23, 0.25, 0.41], "900 K": [0.22, 0.22, 0.24, 0.4]}, "conductivity_mass_in_electron_masses": {"300 K": [0.39, 0.39, 0.41, 0.63], "600 K": [0.44, 0.44, 0.46, 0.65], "900 K": [0.5, 0.51, 0.52, 0.7]}, "seebeck_mass_in_electron_masses": {"300 K": [0.69, 0.69, 0.72, 0.96], "600 K": [0.73, 0.73, 0.76, 0.94], "900 K": [0.79, 0.79, 0.81, 0.92]}, "highest_power_factor_over_relaxation_time_1e10_W_per_m_K2_s": {"300 K": 2.1, "600 K": 6.5, "900 K": 9.9}, "doping_at_that_power_factor_per_cm3": {"300 K": 1e+21, "600 K": 1e+21, "900 K": 1e+21}, "seebeck_coefficient_at_that_power_factor_microvolt_per_K": {"300 K": 21, "600 K": 36, "900 K": 44}, "overlap_of_these_bands_eV": 0.5}, "ground_state": {"method": "r²SCAN", "program": "dft", "energy_above_hull_meV_per_atom": 69, "magnetic_order": "none"}, "notes_on_the_results": {"notes": ["The bands are r²SCAN's, corrected by a fit to HSE06's own levels at 54 k-points. Near the edges the fit misses a point that is left out of it by about 16 meV, on average.", "The bands have an overlap of 0.50 eV, against an overlap of 0.45 eV in r²SCAN with spin–orbit coupling. A narrow gap or an overlap can change much with the method, and these results with it. HSE06 was made self-consistent on a thin k-mesh, which can widen a narrow gap by about 0.05 eV.", "Within 0.3 eV of their top, the valence bands have maxima at a point near k = (0, 0, 0.38) (2 valleys). Here k is in the reciprocal axes of the conventional cell. Valleys with a barrier of under 15 meV between them count as one. Where two bands cross, the interpolation can make the crossing look like a valley.", "The sums count the calculated bands' states within 1.2 eV of the band edges, with BoltzTraP2's limit on the Fermi function's argument (fd._FD_XMAX) set to 60. For the second set, our script finds the mean squared velocity at each energy in bins of 0.005 meV, on up to eight randomly shifted k-meshes.", "BoltzTraP2 interpolated the bands from 1,428 k-points that symmetry leaves distinct, and misses further points near the edges by about 2 meV. The crystal's lattice planes lie up to 8.5 Å apart, so each k-point near a band edge was put on a line of 12 across the zone, at right angles to those planes. As a check, the sums were repeated with lines of half as many, and with a Fourier series that is smoother from one line to the next, and on a coarser mesh of the interpolated bands, each time with other random shifts. That changes the given tables of Seebeck coefficients and conductivities by 4% or less, with a coefficient's size taken as at least 86 μV/K and at most 500.", "If the real crystal has a gap, even HSE06 may leave it too narrow or closed, since the structure was relaxed without one, which can move the bonds that set it.", "The undoped crystal's own electrons and holes change the coefficient by 10 μV/K or more up to 10²⁰ per cm³ at 300 K, up to 10²¹ at 600 K and up to 10²¹ at 900 K, and the second set's often at heavier doping and lower temperature too. Those values hang on the overlap, and on giving electrons and holes the same relaxation time.", "The undoped values hang on the overlap, and the coefficient above all on the assumption that electrons and holes have the same relaxation time. At 300, 600 and 900 K the two sets disagree even in its sign, so the bands alone don't settle it.", "The highest power factor is sought among the dopings of 10¹⁷ to 10²¹ per cm³ that give the coefficient the carriers' own sign, and leave the Fermi level within 0.5 eV of the overlap. At 300, 600 and 900 K it is still rising at one of those limits. At 300, 600 and 900 K its coefficient is under 100 μV/K in size, so the carriers' own conduction of heat would leave a poor thermoelectric.", "The remaining notes are on the crystal's structure and ground state.", "Learned potentials relaxed some other structures of this formula and put them higher, and DFT didn't calculate them, so one may still be lower."]}, "run_times": {"this_property": ["r²SCAN+SOC single point with band energies, 22 runs (12 atoms, 270 k-points): from 24 s (bands at 12 k-points) to 2.3 min (bands at 88 k-points) on 16 vCPUs, summing to 24 min.", "Gaussian-process model of a hybrid's correction to the bands, 4 runs: 2 s each on 4 vCPUs (AMD EPYC), summing to 8 s.", "HSE06+SOC single point with band energies, 6 runs (12 atoms, 30 k-points, light settings): from 4.8 min (bands at 6 k-points) to 8.3 min (bands at 9 k-points) on 16 vCPUs (AMD EPYC), summing to 37 min.", "BoltzTraP2, band interpolation and Boltzmann transport, 4 runs (12 atoms, 10 bands): from 34 s to 80 s (both of those: 1,428 irreducible k-points) on 4 vCPUs (Intel Xeon), summing to 3.8 min.", "BoltzTraP2, band interpolation and search for valleys (12 atoms, 10 bands, 643 irreducible k-points): 19 s on 4 vCPUs (Intel Xeon).", "Together these used 16 vCPU-hours."]}}